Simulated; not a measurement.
{"formula": "Zr4CoNi3", "space_group": "Pmm2", "property": "magnetic moments under pressure", "method": {"name": "r²SCAN, from cells of slightly less and more volume with the shape and atoms relaxed, at 0 K", "program": "dft", "known_error": "In our tests of r²SCAN on three strongly magnetic metals, the net moment's fall with pressure was within 12% of the measured one in two of them, but three times too small in YFe₂, and in 29 crystals whose d ln m/d ln V was 1 or more, another meta-GGA found no magnetic order in half, and typically differed by a factor of two in the rest."}, "notes": ["The remaining notes are on the crystal's structure and ground state.", "r²SCAN puts the magnetic metals Cr, Fe and Co too low in energy beside many of their compounds, so one that has been made can seem unstable, most of all where that element is among its competing phases.", "r²SCAN can give a metal moments that are too large, or that the real one lacks, and can choose the wrong order."], "structure": {"cell": {"a": 3.239, "b": 4.076, "c": 9.965}, "sites": [["Zr", "1a", 0, 0, 0], ["Zr", "1b", 0, 0.5, 0.2808], ["Zr", "1c", 0.5, 0, 0.5066], ["Zr", "1d", 0.5, 0.5, 0.781], ["Co", "1a", 0, 0, 0.7289], ["Ni", "1b", 0, 0.5, 0.5563], ["Ni", "1c", 0.5, 0, 0.2248], ["Ni", "1d", 0.5, 0.5, 0.0613]], "relaxed_in": "r²SCAN", "starting_structure": "a calculated one from the Alexandria database"}, "values": {"log_moment_slope_with_log_volume": 4.05, "hydrostatic_bulk_modulus_GPa": 142}, "ground_state": {"method": "r²SCAN", "program": "dft", "energy_above_hull_meV_per_atom": 20, "magnetic_order": "antiferromagnetic"}, "notes_on_the_results": {"notes": ["With 2% less and more volume (steps of 0.02 in ln V), and the shape and atoms relaxed, in the same magnetic order, the pressure changes by +2.95 and −2.72 GPa, which is a bulk modulus of 142 GPa. Each 1% of volume changes a by 0.42%, b by 0.24% and c by 0.33%.", "The integral of the spin density's size, which is 0.18 μB per atom, changes by −8.14% when squeezed and by +8.04% when stretched, so d ln m/d ln V is 4.05."]}, "run_times": {"this_property": ["r²SCAN relaxation in a fixed cell, 8 runs (16 atoms, 360 k-points, spin-polarised): from 1.9 min (2 steps) to 3.1 min (4 steps) on 16 vCPUs (AMD EPYC), summing to 20 min."]}}